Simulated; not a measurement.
{"formula": "Ti2VAl", "space_group": "Cmcm", "property": "relaxed structure and formation energy", "method": {"name": "r²SCAN", "program": "dft", "known_error": "On magnetic metals in our tests, it missed measured formation enthalpies by 0.08 eV per atom and volumes by 2% on average. Its competing phases and elements may have used any of our builds. Put on one zero, their energies agreed within 0.13 meV per atom in nine of ten, but about one magnetic run in fifty ended in another state."}, "notes": ["A learned potential took the relaxation's first steps, and DFT finished it. No distortion of lower symmetry was looked for, except any that an order of spins or orbitals brings, so the crystal may be unstable against one.", "The hull is built from a list of measured and predicted phases of these elements, in the same method. Most of those were relaxed by a learned potential and then loosely by DFT, which in a few left the potential's cell as it was.", "In our tests the cohesive energies of 22 transition metals missed by 0.4 eV per atom on average, and a compound carries its elements' errors in proportion.", "The states at the Fermi level are averaged over about 0.1 eV.", "The formation energy is relative to ω-Ti (lower in r²SCAN than its usual form), bcc V and fcc Al.", "r²SCAN can give a metal moments that are too large, or that the real one lacks, and can choose the wrong order."], "values": {"formation_energy_eV_per_atom": -0.287, "energy_above_hull_meV_per_atom": 3, "cohesive_energy_eV_per_atom": 4.69, "band_gap_eV": 0.0, "states_at_fermi_level_per_eV_per_atom": 0.56, "unenhanced_sommerfeld_coefficient_mJ_per_K2_per_mol_of_atoms": 1.32, "density_g_per_cm3": 4.49, "volume_Å3_per_atom": 16.07, "magnetic_order": "ferromagnetic", "kind_of_order_is_decided_in_this_method": true, "net_moment_μB_per_formula_unit": 1.88, "dimensions_of_bonding": 3, "is_polar": false, "nearest_neighbours_Å": {"Ti–Al": 2.72, "Ti–V": 2.74}, "neighbours": {"Ti": "4 Al (1 at 2.72, 2 at 2.75 and 1 at 2.83 Å), 4 V (1 at 2.74, 2 at 2.77 and 1 at 2.81 Å) and 6 Ti at 3.00 to 3.49 Å", "V": "8 Ti (2 at 2.74, 4 at 2.77 and 2 at 2.81 Å) and 4 Al (2 at 2.98 and 2 at 3.07 Å)", "Al": "8 Ti (2 at 2.72, 4 at 2.75 and 2 at 2.83 Å) and 4 V (2 at 2.98 and 2 at 3.07 Å) [distorted anticuboctahedron]"}, "shortest_distances_of_other_pairs_Å": {"V–V": 3.39, "Al–Al": 3.63}, "lowest_mixture_of_other_formulas": [{"formula": "Ti3Al", "space_group": "P6_3/mmc", "share_of_atoms": 0.667, "formation_energy_eV_per_atom": -0.296, "structure_is_from": "the Materials Project"}, {"formula": "V3Al", "space_group": "Fm-3m", "share_of_atoms": 0.333, "formation_energy_eV_per_atom": -0.278, "structure_is_from": "our own calculations"}], "energy_above_that_mixture_meV_per_atom": 3}, "structure": {"cell": {"a": 6.139, "b": 9.247, "c": 4.529}, "sites": [["Ti", "8g", 0.2454, 0.1064, 0.25], ["V", "4c", 0, 0.3633, 0.25], ["Al", "4c", 0, 0.8469, 0.25]], "relaxed_in": "r²SCAN", "before_relaxation": {"source": "a guess, made by putting other elements into another crystal's structure, and relaxing or resizing it with learned potentials", "space_group": "Cmcm", "cell": {"a": 5.962, "b": 9.37, "c": 4.537}, "sites": [["Ti", "8g", 0.2409, 0.1013, 0.25], ["V", "4c", 0, 0.3605, 0.25], ["Al", "4c", 0, 0.839, 0.25]]}}, "notes_on_the_results": {"notes": ["Learned potentials relaxed some other structures of this formula and put them higher, and DFT didn't calculate them. The nearest is in space group F-43m, and is estimated to lie about 65 meV per atom higher.", "The relaxed crystal is itself among the listed phases, one built by analogy with a form of Ti₂NbAl."]}, "run_times": {"relaxation_and_ground_state": ["The learned potential PET-OMat, first guess at the structure, which DFT may not use (8 atoms): 10 s on 4 vCPUs (Intel Xeon).", "r²SCAN single point, 8 runs: from 10 s (8 atoms, 72 k-points, spin-polarised) to 35 s (8 atoms, 360 k-points, spin-polarised, light settings) on 4 vCPUs (Intel Xeon), summing to 3.0 min.", "r²SCAN single point, 10 runs (spin-polarised): from 6 s (16 atoms, 180 k-points, light settings) to 30 s (32 atoms, 128 k-points, light settings) on 16 vCPUs, summing to 3.5 min.", "r²SCAN relaxation, 4 runs (spin-polarised): from 10 s (16 atoms, 144 k-points, 7 steps) to 50 s (16 atoms, 144 k-points, 8 steps) on 16 vCPUs, summing to 91 s.", "r²SCAN single point with band energies (8 atoms, 672 k-points, bands at 283 k-points, spin-polarised): 24 s on 16 vCPUs (Intel Xeon).", "Together these used 99 vCPU-minutes."]}}